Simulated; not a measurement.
{"fragment": "Ti(N(CH3)2)2(HCl)(NH)Cl", "formula": "TiC4H14N3Cl2", "face": "TiN(100)", "about": "Part of a network of reactions for the thermal atomic layer deposition of TiN on itself. The slab was cut from the crystal at rev-vdW-DF2's lattice (a = 4.230 Å), and is 6.4 Å thick, with its lowest 50% of atoms held and N and Ti outermost. In rev-vdW-DF2 it had the lowest surface energy of 6 endings with the film's own formula, of 6 low-index faces that aren't polar, each in its smallest cell. In rev-vdW-DF2's tests of this slab with Cl, CO and an adatom, a finer k-mesh than the energies' moved an energy of adsorption by up to 0.03 eV (1.4%), a wider cell (where the site was the same) by 0.010 eV (0.5%), and more held layers by 0.12 eV (6.2%), where the percentages are of those energies' mean size. Its low work function can bring the program's warning of density in the vacuum, but 7.5 Å more vacuum moved the energies of NH₃, NH₂ and Br by under 0.001 eV (0.1% of their binding). Vibrations are taken on a rigid slab, so by the reduced mass the stretch of a bond to one of its N, other than H's, can be a quarter or more too low.", "method": "Plane-wave PAW DFT. rev-vdW-DF2 made the structures and vibrations, from starts that learned potentials proposed, and r²SCAN+rVV10, optB88-vdW and RPBE are single points on those structures. optB88-vdW is close kin to rev-vdW-DF2, so their agreement shows little, and RPBE has no dispersion, so it binds large fragments too weakly. A star marks what is adsorbed. Each fragment is alone in its cell on a clean face, where a film that grows is crowded and rough. Energies are electronic, with no zero-point energy unless they say so. The slab is Ti60N60, with its lowest 60 atoms held, in a cell of 1.34 nm² by 25 Å, with a dipole correction. Its k-mesh is 2×2 shifted for structures and 2×2 shifted for energies, which are extrapolated from a Gaussian smearing of 0.2 eV. Each energy had a search for lower electronic states. rev-vdW-DF2's also tested for a magnet, and the other methods have spin only where it found one. Free molecules and solids were relaxed in rev-vdW-DF2 too, in cells and meshes of their own, and each method has one cutoff for them and the slab. Atoms count as bonded within 1.22 times the sum of their covalent radii plus 0.1 Å, and hollows of different stacking aren't told apart. Wavenumbers are with the slab held still, so by the reduced mass the stretch of a bond to one of its atoms is too low, by up to about half where that atom is much the lighter.", "search": "The learned potential PET-MAD relaxed 112 starts, which were made by docking it at random sites. It then tried 96 changes to the lowest. Another learned potential relaxed 144 more starts. DFT relaxed 1 of the proposed structures.", "known_errors": ["Against 9 binding energies of H, O and small molecules on Ru, Rh and Ir, derived from measurements, the mean absolute error was 0.33 eV (29% of the mean size) in rev-vdW-DF2, 0.49 (43%) in r²SCAN+rVV10, 0.33 (29%) in optB88-vdW and 0.29 (25%) in RPBE. In rev-vdW-DF2, all of them were too strong. RPBE's error is mostly that of NH₃ and two alkanes, which it binds too weakly or not at all. In rev-vdW-DF2, 7 differences between them of over 0.2 eV (0.61 on average) were 25% off, and 100% had the right sign. So rev-vdW-DF2 missed our pass mark (0.2 eV and 25%, with differences under 50% off and 85% right in sign). Trends between faces are barely tested. No measured case had a halogen, a precursor or a large ligand, or was on Mo or a compound.", "In all 26 whole reactions that were checked against tabulated enthalpies (of metal halides, carbonyls and RuO₄), all four methods put the way from the gaseous precursor to the film too far uphill, by a mean 1.6 to 1.9 eV a molecule (47% to 57% of the mean size). Their spread doesn't show this error, and how it's shared among the steps is unknown.", "A random 75 early fragments were searched again, about three times as hard and from another seed. In rev-vdW-DF2 that found a state over 0.1 eV lower (3% of a mean formation energy) in 6 of them, by at most 0.8 eV. The larger ones among them had had about 50 to 65 starts on PET-MAD, where later ones have 112."], "first_starts_that_became_something_else_on_PET-MAD": {"Ti(N(CH3)2)2(NH)Cl2* + H*": 30, "Ti(N(CH3)2)2(NH)Cl* + Cl* + H*": 18, "Ti(N(CH3)2)2(NH)Cl* + HCl*": 16, "Ti(HN(CH3)2)(N(CH3)2)(NH)Cl2*": 10, "others": 18}, "formation_energy_eV": {"reaction": "Ti(solid) + 4 CH4(g) + 3 NH3(g) + 2 HCl(g) → Ti(N(CH3)2)2(HCl)(NH)Cl* + 6.5 H2(g)", "rev-vdW-DF2": -2.63, "r²SCAN+rVV10": -2.94, "optB88-vdW": -3.23, "RPBE": 1.39, "range": "4.62 eV, 181% of their mean size (0.60 eV without RPBE)", "signs": "differ, but only by RPBE's"}, "in_rev-vdW-DF2": {"bonded": "Ti to 1 N and 4 Ti; N to 1 Ti (×3); Cl to 1 Ti", "bonds_to_the_slab_Å": {"Ti1–N(s)": [1.97], "Ti1–Ti(s)": [2.84, 2.99, 2.99, 3.14], "N6–Ti(s)": [2.21], "N15–Ti(s)": [2.21], "Cl22–Ti(s)": [2.6], "N23–Ti(s)": [2.0]}, "own_bonds_Å": {"Ti1–N6": 2.2, "C2–N6": 1.47, "N6–C7": 1.47, "Ti1–N15": 2.2, "C11–N15": 1.47, "N15–C16": 1.47, "Ti1–Cl20": 2.85, "Cl20–H21": 1.33, "Ti1–Cl22": 2.56, "Ti1–N23": 1.85}, "bader_charge_e": -0.99, "bader_charges_e": {"Ti1": 1.83, "C2": 0.3, "N6": -1.14, "C7": 0.31, "C11": 0.31, "N15": -1.14, "C16": 0.3, "Cl20": -0.36, "Cl22": -0.69, "N23": -1.26}, "work_function_eV": {"clean": 3.18, "with_it": 3.46}, "d_band_centre_of_the_bonded_atoms_when_clean_eV": 0.79, "largest_move_of_a_slab_atom_Å": 0.25, "wavenumbers_cm-1": "61 64 85 92 112 117 160 165 166 180 193 200 214 225 252 256 276 281 295 308 310 311 334 335 366 412 418 426 454 477 503 505 590 676 908 915 1011 1011 1062 1062 1092 1093 1108 1111 1192 1193 1360 1362 1388 1389 1419 1420 1433 1434 1440 1442 1450 1452 2405 2791 2795 2817 2818 2885 2886 2890 2891 3044 3047 3054 3054 3398", "structure_Å": "Ti1 0.00 0.00 2.06; C2 -0.44 -3.14 2.80; H3 -1.07 -4.03 2.56; H4 -0.39 -3.08 3.91; H5 0.57 -3.30 2.42; N6 -1.04 -1.93 2.22; C7 -2.39 -1.86 2.79; H8 -2.97 -2.78 2.55; H9 -2.36 -1.79 3.90; H10 -2.93 -0.98 2.41; C11 0.52 2.98 2.80; H12 1.06 3.93 2.56; H13 -0.51 3.05 2.41; H14 0.48 2.92 3.90; N15 1.22 1.82 2.22; C16 2.57 1.86 2.80; H17 3.19 1.04 2.42; H18 3.06 2.83 2.57; H19 2.53 1.78 3.91; Cl20 0.14 -0.09 4.90; H21 1.18 -0.71 4.36; Cl22 2.15 -1.29 2.55; N23 -1.59 0.95 2.08; H24 -2.23 1.34 2.79; Ti(s) -1.75 1.05 0.09; Ti(s) 1.24 1.79 0.01; Ti(s) -1.00 -1.93 0.01; Ti(s) 2.00 -1.20 -0.04; N(s) 0.12 -0.07 0.09"}, "run_times": ["a search for a fragment's poses with the learned potential PET-MAD (144 atoms): 1,190 s on 16 vCPUs (Intel Xeon).", "relaxations with a learned potential, and not DFT (144 atoms): 40 s on one shared H100.", "rev-vdW-DF2 relaxation of a slab, 2 runs (120 to 144 atoms): 53 to 406 s each on 16 vCPUs (AMD EPYC).", "rev-vdW-DF2 single point on a slab, with a search for lower electronic states, 3 runs (120 to 144 atoms): 85 to 949 s each on 16 vCPUs (AMD EPYC, Intel Xeon).", "r²SCAN+rVV10 single point on a slab, with a search for lower electronic states, 2 runs (120 to 144 atoms): 182 to 297 s each on 16 vCPUs (AMD EPYC, Intel Xeon).", "optB88-vdW single point on a slab, with a search for lower electronic states, 2 runs (120 to 144 atoms): 50 to 63 s each on 16 vCPUs (AMD EPYC).", "RPBE single point on a slab, with a search for lower electronic states, 2 runs (120 to 144 atoms): 45 to 76 s each on 16 vCPUs (Intel Xeon).", "rev-vdW-DF2 force constants of an adsorbate by finite differences in the DFT code, 4 runs (144 atoms): 831 to 2,317 s each on 16 vCPUs (AMD EPYC, Intel Xeon)."]}